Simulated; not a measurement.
{"formula": "NaGeP", "space_group": "R3m", "property": "spin–orbit splittings at the band edges", "method": {"name": "r²SCAN with spin–orbit coupling", "program": "dft", "known_error": "In our tests on 11 semiconductors with no atom heavier than tellurium, r²SCAN's split-off energies were typically 5% under the measured ones (in Carrier and Wei, arXiv:cond-mat/0403409), while its gaps are usually too narrow, and its spin splittings have had only one test against measurement (Sakano et al., arXiv:1205.3005)."}, "notes": ["The bands, and so the gap, were made self-consistent with spin–orbit coupling, with no atom moved.", "Coordinates of k are in the reciprocal axes of the conventional cell."], "caution": "The crystal's structure or ground state is in some doubt; see the notes after the results.", "structure": {"cell": {"a": 3.626, "c": 16.899}, "sites": [["Na", "3a", 0, 0, 0], ["Ge", "3a", 0, 0, 0.1955], ["P", "3a", 0, 0, 0.7929]], "relaxed_in": "r²SCAN+rVV10", "starting_structure": "a calculated one from the Alexandria database"}, "values": {"r²SCAN_gap_without_the_coupling_eV": 0.89, "r²SCAN_gap_with_the_coupling_eV": 0.88, "valence_top_at": "near k = (0.08, 0.07, 1.5)", "conduction_bottom_at": "near k = (0.38, 0, 0.28)", "valence_spin_splitting_meV": 3, "conduction_spin_splitting_meV": 17}, "ground_state": {"method": "r²SCAN+rVV10", "program": "dft", "energy_above_hull_meV_per_atom": 0, "magnetic_order": "none"}, "notes_on_the_results": {"notes": ["Without the coupling, neither edge is a threefold level that lies clear of the other bands, so no split-off energy is given.", "Spins at the valence edge: the band's two branches lie 2.7 meV apart. The edge is a valley away from the k-points at which time reversal makes them meet, so it has no linear coefficient. Of such points the band comes nearest to the edge at the zone-boundary point k = (0, 0, 1.5), 27 meV lower, near which its branches part by 2αk, with α of 0.08 eV Å across [0 0 1] and next to nothing along it.", "Spins at the conduction edge: the band's two branches lie 17 meV apart. The edge is a valley away from the k-points at which time reversal makes them meet, so it has no linear coefficient. Of such points the band comes nearest to the edge at the zone-boundary point k = (0.5, 0, 0.5), 393 meV higher, near which its branches part by 2αk, with α of 0.16 eV Å roughly along [2 1 0], 0.07 along [0 1 0], and next to nothing at right angles to both.", "The remaining notes are on the crystal's structure and ground state.", "At its size, the gap in r²SCAN+rVV10 is typically 20 to 40% too narrow, by our tests, and can be under half the real one."]}, "run_times": {"this_property": ["r²SCAN single point, 2 runs (3 atoms): 4 s (196 k-points) and 6 s (700 k-points) on 4 vCPUs (Intel Xeon).", "r²SCAN single point with band energies, 3 runs (3 atoms, 432 k-points): from 5 s (bands at 22 k-points) to 8 s (bands at 215 k-points) on 4 vCPUs (AMD EPYC), summing to 19 s.", "r²SCAN+SOC single point with band energies (3 atoms, 256 k-points, with a search for the band edges over many further k-points): 22 s on 4 vCPUs (Intel Xeon).", "Together these used 3.4 vCPU-minutes."]}}